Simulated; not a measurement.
{"kind": "the pinning of a ferroelectric domain wall by a point defect", "material": "GaN", "phase": "wurtzite (P6₃mc), whose non-polar parent has flat hexagonal layers. That phase is assumed, and needn't be the stable one, nor switch in practice", "condition": "on its own relaxed lattice", "wall": "180° wall on (10-10), the zigzag inversion boundary IDB*", "defect": "Sc in place of Ga, neutral", "site": "at (0.333, 0.667, 0) of the non-polar parent's cell", "method": "Plane-wave PAW DFT at 0 K, with no applied field and no zero-point energy, in our DFT code, whose builds are named with the runs below. The main method is r²SCAN+rVV10, on whose forces the structures were relaxed. The periodic cell has 216 sites and two walls, and is 25 Å long. Its vectors are held at the clean cell's, midway through a step. The defect repeats every 9.5 Å along the wall, one to 99 Å², and every energy is for that area. One wall was put at 4 places, 2.8 Å apart. At each, the defect began on its own site, wherever the switching had carried that, and its diffusion wasn't searched. Deep in a domain the defect lies 7.3 Å or more from either wall. Each time DFT relaxed it, the learned potential PET-MAD then relaxed 11 shaken copies, and DFT tried the lowest other forms that it found, and those from the wall's other places, if any. A wall's stated distance leaves out any slide or lean of under a fifth of a step. At its lowest place, the host's moves and any empty site count from a clean cell whose wall lies only about there, which can shift them by 0.1 Å or more. A climbing elastic band joins each place to the next. It began on the clean wall's path, and on another too where PET-MAD found a lower one from other orders of the moving rows. The wall was held flat, so that all the rows of atoms in one plane reverse together, and PET-MAD proposed the band's steps. A wall that moves row by row meets lower barriers. The values in r²SCAN, PBEsol, LDA and HSE06 are single points on the main method's structures, stretched to each one's own lattice, which tend to agree better than separate relaxations would. Our DFT code's energies are on a shifted 2×2×1 k-mesh, at a cutoff of 540 eV (510 in HSE06). Its search for lower electronic states was on for each of those points, which were closed shells, without spin.", "numerical_checks": "For 55 cases in AlN, GaN and ZnO, a cell of 1.5 or 2 times the area, with longer columns, changed 54 bindings by 0.012 eV on average (7% of their mean size, and 0.15 eV at most, though some under 0.04 eV rose by half or more), and one by 0.22 eV, or 46% (GaN's N vacancy with a charge of +3, which took another form in the wider cell). But the barrier through the defect, less the clean wall's, fell in 46 of the 47 that have one, on average by about 100% of its mean size, and in nine enough to change its sign. For three defects in PbTiO₃, at 2.25 times the area, those two changes were 27% and 87%. For six at HfO₂'s Pbca wall, at twice the area, they were 7% and 104%, and for a charged vacancy the second changed sign. At another of HfO₂'s (010) walls three bindings fell by 8 to 38%, most for a charged vacancy that had held the wall partway through a step. So barriers, and such bindings, hold only for the cell that is named. Other walls of fluorites, and the niobates, hadn't been compared so. In 16 cases VASP's bindings on the same structures differed by 4% on average. Three times as many shaken copies changed none of 15 defects in AlN, HfO₂ and PbTiO₃ by over 1 meV, but shakes can miss a lower form altogether. Only fluorites can have had such starts, and the method says if they did. ", "series": ["The 180° wall on (10-10), the zigzag inversion boundary IDB*, in GaN, on its own relaxed lattice, with a defect at (0.333, 0.667, 0) of the non-polar parent's cell, in a supercell of 216 sites, changing the defect"], "lab_check": "No measured barrier or binding energy was found, nor any directly measured wall energy, so those are unchecked. The main method met five of six marks on walls' structure and gap, which were set beforehand. At GaN's (10-10) wall one domain's Ga layers lie 7.5 pm along c from the other's N layers, against a measured 8 ± 1 (7% less), and the wall expands by 4.7 pm, against 0 ± 4, which is the miss (1.7% of the planes' spacing; Labat et al., doi:10.1021/acsnano.5b03857). That plane is lower than (11-20), as is seen. The gap there is unchanged within 0.4%, where luminescence suggests a fall of 0.55% (arXiv:1607.04036). That met its mark only barely, so small changes of a gap shouldn't be trusted. In GaN with 31% Sc, the steps between facing columns are 2% larger for the metals, and 15% smaller for N, than those imaged in a film that its authors modelled at that share (arXiv:2312.08645).", "frame": "The wall lies in the xy plane, with the domain A above it and B below, and a step moves it upwards, so that B grows. From the non-polar parent, A's cations are shifted against its anions towards +x, and B's towards −x, and at a 90° wall both towards +z as well. A row is a line of atoms along x.", "meanings": "The binding energy is how far the lowest of the wall's places lies below the defect deep in the domain that it prefers. It's about zero or negative for a defect that repels the wall. The highest climb is the largest rise from any place to a later one as the wall passes, where steps beyond those calculated are taken to have the clean barrier.", "binding_energy_eV": {"r²SCAN+rVV10": 0.123, "r²SCAN": 0.115, "PBEsol": 0.12, "LDA": 0.138, "HSE06": 0.112}, "energy_deep_in_B_less_that_deep_in_A_eV": {"r²SCAN+rVV10": 0.0, "r²SCAN": 0.0, "PBEsol": 0.0, "LDA": 0.0, "HSE06": 0.0}, "clean_wall's_barrier_eV": {"r²SCAN+rVV10": 3.439, "r²SCAN": 3.418, "PBEsol": 3.305, "LDA": 3.459, "HSE06": 3.425}, "barrier_of_the_step_through_the_defect_upwards_and_downwards_eV": {"r²SCAN+rVV10": [3.39, 3.257], "r²SCAN": [3.373, 3.248], "PBEsol": [3.229, 3.104], "LDA": [3.38, 3.233], "HSE06": [3.384, 3.262]}, "highest_climb_to_pass_the_defect_upwards_and_downwards_eV": {"r²SCAN+rVV10": [3.575, 3.562], "r²SCAN": [3.544, 3.533], "PBEsol": [3.436, 3.425], "LDA": [3.609, 3.597], "HSE06": [3.55, 3.537]}, "agreement": "The methods agree on the sign of the defect's binding energy to the wall, and span 19% of the largest value. The methods agree on the sign of the barrier of the step through the defect, as the mean of its two directions, less the clean wall's, and span 33% of the largest value. The methods agree on the sign of the highest climb to pass the defect, in the harder direction, less the clean wall's barrier, and span 17% of the largest value.", "as_the_wall_passes": {"states": ["defect deep in A", "wall 3.7 Å below the defect", "top of band 1", "wall 0.9 Å below the defect", "top of band 2", "wall 1.8 Å above the defect", "top of band 3", "wall 4.6 Å above the defect", "defect deep in B"], "energies_eV": {"r²SCAN+rVV10": [0.0, -0.01, 3.426, -0.123, 3.267, 0.01, 3.451, 0.003, 0.0], "r²SCAN": [0.0, -0.011, 3.405, -0.115, 3.258, 0.01, 3.429, 0.004, 0.0], "PBEsol": [0.0, -0.009, 3.288, -0.12, 3.108, 0.004, 3.316, 0.003, 0.0], "LDA": [0.0, -0.01, 3.447, -0.138, 3.241, 0.008, 3.471, 0.003, 0.0], "HSE06": [0.0, -0.009, 3.407, -0.112, 3.271, 0.009, 3.437, 0.003, 0.0]}}, "in_r²SCAN+rVV10": {"clean_wall_energy_mJ_per_m2": 343, "single_domain": {"lattice_Å": {"a": 3.177, "c": 5.174}, "change_of_polarisation_as_the_wall_passes_by_Berry_phases_µC_per_cm2": 268.4}, "deep_in_A": {"Sc in place of Ga": {"distances_to_the_nearest_counter_ions_Å": [2.05, 2.05, 2.05, 2.07, 3.15], "Bader_charge": 1.9}, "furthest_move_of_a_host_atom": "N, by 0.13 Å"}, "deep_in_B": {"Sc in place of Ga": {"distances_to_the_nearest_counter_ions_Å": [2.05, 2.05, 2.05, 2.07, 3.15], "Bader_charge": 1.9}, "furthest_move_of_a_host_atom": "N, by 0.13 Å"}, "at_the_lowest_of_the_wall's_places": {"Sc in place of Ga": {"distances_to_the_nearest_counter_ions_Å": [2.04, 2.04, 2.05, 2.11, 3.03], "Bader_charge": 1.89}, "furthest_move_of_a_host_atom": "N, by 0.14 Å"}}, "from_the_last_filled_level_to_the_first_empty_one_on_the_k-mesh_deep_in_A_deep_in_B_and_at_the_lowest_place_eV": {"r²SCAN+rVV10": [3.31, 3.31, 3.3], "HSE06": [4.14, 4.14, 4.13], "with_the_walls_and_no_defect": {"r²SCAN+rVV10": 3.28, "HSE06": 4.11}}, "structure_in_r²SCAN+rVV10": {"about": "The atoms within 3.9 Å of the defect at the lowest of the wall's places, in Å from it.", "atoms": ["Sc 0.000 0.000 0.000", "N -0.560 -1.694 0.991", "N -0.560 1.694 0.991", "N 0.037 0.001 -2.046", "N 2.106 0.001 0.002", "Ga 2.007 0.001 -1.939", "N -3.032 0.000 0.021", "Ga -2.485 -1.623 0.932", "Ga -2.485 1.623 0.932", "Ga 0.102 -3.199 0.038", "Ga 0.102 3.200 0.038", "Ga 0.123 -1.611 2.789", "Ga 0.123 1.611 2.789", "Ga 2.710 -1.586 0.901", "Ga 2.710 1.587 0.901", "Ga -0.595 -1.606 -2.846", "Ga -0.595 1.608 -2.846", "Ga -3.148 0.001 -1.931", "N 0.033 -3.173 -1.914", "N 0.033 3.174 -1.914", "N -0.518 0.000 3.673", "N 2.072 -1.590 2.750", "N 2.072 1.591 2.750", "N 2.084 -3.178 0.020", "N 2.084 3.179 0.020"]}, "run_times": ["r²SCAN+rVV10 relaxation of the unit cell in our DFT code, with starts or steps proposed by the learned potential PET-MAD, and its Berry phases (4 atoms): 25 s on 8 vCPUs (AMD EPYC).", "r²SCAN+rVV10 relaxations and elastic bands of a clean wall in our DFT code, with starts or steps proposed by the learned potential PET-MAD (36 atoms): 317 s on 8 vCPUs (AMD EPYC).", "r²SCAN+rVV10 single points in our DFT code, with a search for lower electronic states (36 atoms): 57 s on 8 vCPUs (AMD EPYC).", "r²SCAN+rVV10 relaxations and elastic bands of the clean wall in the defect's cell, in our DFT code, with starts or steps proposed by the learned potential PET-MAD (216 atoms): 1,372 s on 32 vCPUs (AMD EPYC).", "r²SCAN+rVV10 relaxations of the defect with the wall at one place, in our DFT code, with starts or steps proposed by the learned potential PET-MAD, 6 runs (216 atoms): 131 to 144 s each on 16 vCPUs (AMD EPYC).", "r²SCAN+rVV10 relaxations in our DFT code, where the defect's forms at the wall's places differed, from each other's: 5 s on 16 vCPUs (AMD EPYC).", "r²SCAN+rVV10 elastic bands of one step of the wall, in our DFT code, with starts or steps proposed by the learned potential PET-MAD, 3 runs (216 atoms): 1,046 to 1,151 s each on 16 vCPUs (AMD EPYC).", "r²SCAN+rVV10 single points in our DFT code, with a search for lower electronic states, 2 runs (216 atoms): 288 to 1,174 s each on 16 vCPUs (AMD EPYC).", "r²SCAN relaxation of the unit cell in our DFT code, with starts or steps proposed by the learned potential PET-MAD, and its Berry phases (4 atoms): 25 s on 8 vCPUs (AMD EPYC).", "r²SCAN single points in our DFT code, with a search for lower electronic states, 2 runs (216 atoms): 179 to 1,144 s each on 16 vCPUs (AMD EPYC).", "PBEsol relaxation of the unit cell in our DFT code, with starts or steps proposed by the learned potential PET-MAD, and its Berry phases (4 atoms): 22 s on 8 vCPUs (AMD EPYC).", "PBEsol single points in our DFT code, with a search for lower electronic states, 2 runs (216 atoms): 154 to 298 s each on 16 vCPUs (AMD EPYC).", "LDA relaxation of the unit cell in our DFT code, with starts or steps proposed by the learned potential PET-MAD, and its Berry phases (4 atoms): 28 s on 8 vCPUs (AMD EPYC).", "LDA single points in our DFT code, with a search for lower electronic states, 2 runs (216 atoms): 149 to 285 s each on 16 vCPUs (AMD EPYC).", "HSE06 relaxation of the unit cell in our DFT code, with starts or steps proposed by the learned potential PET-MAD (4 atoms): 28 s on 8 vCPUs (AMD EPYC).", "HSE06 single points in our DFT code, with a search for lower electronic states, 2 runs (216 atoms): 109 to 207 s each on one H200."]}